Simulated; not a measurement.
{"formula": "Ca3V2O8", "space_group": "C2/m", "property": "a calculation that gave no result", "of": {"calculation": "a search for hops in a learned potential", "settings": {"ion": "O", "by": "interstitial"}}, "method": {"name": "a search for hops in a learned potential, for the crystal as relaxed in r²SCAN", "program": "UPET 0.3.1, and the DFT code"}, "notes": ["The remaining notes are on the crystal's structure and ground state.", "In our tests on thirteen oxides of pentavalent V, the gap in r²SCAN was from 13% narrower than the measured one to 30% wider, and more often wider."], "structure": {"cell": {"a": 9.819, "b": 5.498, "c": 6.838, "beta": 114.37}, "sites": [["Ca", "2a", 0, 0, 0], ["Ca", "4i", 0.1763, 0, 0.5851], ["V", "4i", 0.3943, 0, 0.2079], ["O", "4i", 0.2577, 0, 0.3055], ["O", "4i", 0.3177, 0, 0.9387], ["O", "8j", -0.0013, 0.2407, 0.2947]], "relaxed_in": "r²SCAN", "starting_structure": "a calculated one from the Materials Project"}, "ground_state": {"method": "r²SCAN", "program": "dft", "energy_above_hull_meV_per_atom": 0, "magnetic_order": "none"}, "notes_on_the_results": {"notes": ["No barrier is given for interstitial O, since the search in the learned potential failed to reach the saddle of a hop that may decide the barrier, and a second search, in PET-OMat, gave no sound path either. So DFT had no sound path to calculate. The search ran in the learned potential PET-MAD, in a supercell of 52 atoms that repeats every 8.8 Å, with the crystal's lattice held. The interstitial and its saddles were then relaxed again in a cell of 312 atoms (14.4 Å), whose energies are given. The potential has no notion of charge. In PET-MAD the perfect supercell is slightly unstable: relaxed from small random shifts, its atoms end up to 0.37 Å from their sites, and its energy falls by 2.5 meV per atom, or 0.13 eV in all. The hops are those of the distorted supercell, with one of each kind standing for the rest. The interstitial can rest in several forms. Form A is at (0.30, 0.11, 0.37), with 1 V at 1.89 Å and 1 O at 1.47 Å. Form B, which is 0.04 eV higher, is at (0.70, 0.45, 0.12), with 1 V at 1.87 Å and 1 O at 1.46 Å. Form C, which is as low, is at (0.73, 0.40, 0.24), with 1 V at 2.01 Å and 1 O at 1.47 Å. Form D, which is 0.20 eV higher, is at (0.05, 0.31, 0.21), with 1 V at 1.95 Å and 1 O at 1.47 Å. Energies are counted from the interstitial's lowest form. The interstitial's lowest hops are one from form A to form C, of 0.76 Å, with its saddle at 0.24 eV in the smaller cell; one from form A to form A, in which 2 atoms move together, by 0.76 and 0.76 Å, at 0.27 eV; one from form C to form C, of 0.69 Å, at 0.34 eV; one from form B to form D, in which 2 atoms move together, by 2.91 and 0.99 Å, at 1.64 eV in the smaller cell. A saddle that is given only for the smaller cell couldn't be followed into the larger. Of 40 candidate hops, 5 were followed to a saddle, and 1 of those proved to be several hops in a row. Halfway along, and roughly relaxed by the potential in the smaller cell, one hop whose saddle wasn't reached lies at 0.37 eV. The search broke down there, so that is no result. Every barrier, place, length and energy here, but the perfect crystal's, comes from structures that the learned potential relaxed and DFT didn't. Fixed settings of the search for hops, unless a run says otherwise: BFGS relaxes the defect's forms to 0.015 eV/Å or for 150 steps, whichever comes first. A band starts with 5 to 9 images between its ends, and has springs of 1 eV/Å² and the improved tangent. FIRE moves it to 0.3 eV/Å or for 25 steps, and then, with its top image climbing and looser limits for the others, to 0.04 eV/Å or for 80 steps. A band that passes a resting place is split there. A top image that hasn't settled is then moved on its own, by BFGS. A hop is given up if its ends relax to other places, if over 0.12 eV/Å is left on its top image, or if an atom jumps over 2.2 Å between images. In a larger cell BFGS relaxes each form and saddle to 0.01 eV/Å or for 110 steps, with a saddle kept from moving along its band. Any band still running 120 minutes into the search is stopped, and so is any relaxation at 180 minutes. Within one search, any second potential only recalculates the energies, with no atom moved, and its figures aren't given here."]}, "run_times": {"this_calculation": ["The learned potential PET-MAD, relaxations and nudged elastic bands for an interstitial's hops (53 atoms, at least 5 paths, minima and saddles relaxed again with 313 atoms): 57 min on 16 vCPUs (Intel Xeon).", "The learned potential PET-OMat, relaxations and nudged elastic bands for an interstitial's hops, unfinished (53 atoms): 73 s on 16 vCPUs (Intel Xeon).", "Together these used 15 vCPU-hours."]}}